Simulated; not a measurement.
{"formula": "YBi", "space_group": "Fm-3m", "property": "electron–phonon coupling and superconductivity", "method": {"name": "Harmonic phonons and their coupling to the electrons by linear response in PBEsol, with spin–orbit coupling, and then the isotropic Eliashberg equations, with an assumed μ* of 0.13, the conventional value (arXiv:cond-mat/9604124), which we take at the phonons' root mean square energy", "program": "dft", "known_error": "In our tests on 11 heavy superconductors it gave 0.4 to 3.4 times the measured transition temperatures, and typically 0.8 times."}, "notes": ["The mesh of phonons stands for a supercell 13 Å wide. The electrons' smearing of 0.4 eV, with which the phonons were calculated, can hide a weak charge-density wave. For the sums over the Fermi surface, the phonons and their coupling were interpolated onto a much denser mesh.", "A transition temperature of zero means that none was found down to 0.1 K.", "It's in PBEsol since the DFT code's linear response in r²SCAN doesn't take spin–orbit coupling."], "caution": "Some of these results are doubtful; see the notes after them.", "structure": {"cell": {"a": 6.293}, "sites": [["Y", "4a", 0, 0, 0], ["Bi", "4b", 0.5, 0.5, 0.5]], "relaxed_in": "r²SCAN+rVV10", "starting_structure": "a calculated one from the Materials Project"}, "values": {"electron_phonon_coupling_lambda": 0.14, "lambda_by_the_element_that_moves": {"Y": 0.07, "Bi": 0.06}, "three_lowest_branches_share_of_lambda_percent": 41, "most_strongly_coupled_share_of_the_zone_that_gives_half_of_lambda_percent": 15, "superconducting_temperature_K": 0.0, "superconducting_temperature_at_other_mu_star_K": {"0.10": 0, "0.16": 0}, "superconducting_temperature_anisotropic_K": 0.0, "sommerfeld_coefficient_with_phonon_enhancement_mJ_per_K2_per_mol_of_formula_units": 1.0, "states_of_both_spins_at_fermi_level_per_eV_per_atom": 0.19, "plasma_energy_eV": 2.7, "root_mean_square_fermi_speed_1e6_m_per_s": 0.67, "coupling_weighted_logarithmic_mean_phonon_energy_meV": 12, "coupling_weighted_root_mean_square_phonon_energy_meV": 14, "lambda_times_mean_square_phonon_energy_meV2": 29, "phonon_energy_below_which_half_of_lambda_lies_meV": 17, "highest_phonon_energy_meV": 20}, "measured": ["The measured resistivity is 20 μΩ cm, at 300 K, by a four-probe method, on a single crystal (Pavlosiuk et al., arXiv:1712.08433, 2017).", "A measured resistivity includes scattering by defects, and in a magnet by spins."], "ground_state": {"method": "r²SCAN+rVV10", "program": "dft", "energy_above_hull_meV_per_atom": 0, "magnetic_order": "none"}, "notes_on_the_results": {"notes": ["The values aren't for the structure given, but for the one to which it relaxes again in PBEsol without dispersion forces or spin–orbit coupling, where its volume is 2.6% smaller.", "With an eighth of the points on the mesh for the Fermi surface, λ comes out within 1%. The full mesh's density of states is within 3% of the converged one. The phonons' own mesh wasn't refined. The phonons were calculated directly at none of the wavevectors that would double the primitive cell, so an instability there could be missed.", "The remaining notes are on the crystal's structure and ground state.", "Spin–orbit coupling takes the ground state's density of states at the Fermi level from 0.11 to 0.15 per eV per atom."]}, "run_times": {"this_property": ["PBEsol single point (2 atoms, 5×5×5 k-mesh): 4 s on 4 vCPUs (AMD EPYC).", "PBEsol relaxation, 2 runs (2 atoms): 7 s (11×11×11 k-mesh, 4 steps) and 8 s (15×15×15 k-mesh, 3 steps) on 4 vCPUs (AMD EPYC).", "PBEsol+SOC DFPT electron–phonon coupling with its ground state, Boltzmann resistivity and Eliashberg equations (2 atoms, 9×9×9 k-mesh, 3×3×3 q-mesh, 22×22×22 fine k- and q-mesh): 6.3 min on 16 vCPUs (AMD EPYC).", "Together these used 1.7 vCPU-hours."]}}